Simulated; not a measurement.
{"formula": "Ti4Ni15Ga", "space_group": "P4/mmm", "property": "plasma frequency and Fermi velocity", "method": {"name": "r²SCAN", "program": "The DFT code and BoltzTraP2 26.3.1", "known_error": "In our tests on 28 metals, its plasma frequencies missed the measured ones by 13% in the median and were mostly too high, most of all in the magnets Fe and FeSn, at 1.7 and 2.6 times the measured."}, "notes": ["BoltzTraP2 interpolated the bands from 10952 irreducible k-points. The sums over the Fermi surface are at 300 K, without spin–orbit coupling. The plasma frequency is Drude's, unscreened. All electrons are taken to have one mean free path λ, which isn't calculated. Correlations that make electrons heavier are left out.", "These are the figures of the magnetic order that is given, and can change much with that order."], "caution": "The crystal's structure or ground state is in some doubt; see the notes after the results.", "structure": {"cell": {"a": 3.567, "c": 17.771}, "sites": [["Ti", "2g", 0, 0, 0.1965], ["Ti", "2g", 0, 0, 0.3989], ["Ni", "1c", 0.5, 0.5, 0], ["Ni", "2e", 0, 0.5, 0.5], ["Ni", "2h", 0.5, 0.5, 0.199], ["Ni", "2h", 0.5, 0.5, 0.4], ["Ni", "4i", 0, 0.5, 0.0989], ["Ni", "4i", 0, 0.5, 0.2995], ["Ga", "1a", 0, 0, 0]], "relaxed_in": "r²SCAN", "starting_structure": "a calculated one from the Alexandria database"}, "values": {"plasma_frequency_eV": 2.03, "rms_fermi_velocity_1e5_m_per_s": 2.42, "resistivity_times_mean_free_path_1e-16_ohm_m2": 41.0, "lowest_plasma_frequency_eV": 1.44, "highest_plasma_frequency_eV": 2.27, "resistivity_times_mean_free_path_along_best_axis_1e-16_ohm_m2": 32.6, "resistivity_times_mean_free_path_along_worst_axis_1e-16_ohm_m2": 84.2, "spin_polarisation_of_current_percent": 5}, "ground_state": {"method": "r²SCAN", "program": "dft", "energy_above_hull_meV_per_atom": 2, "magnetic_order": "ferromagnetic", "kind_of_order_is_decided_in_this_method": false}, "notes_on_the_results": {"notes": ["The plasma frequency is 2.27 eV in the ab plane and 1.44 along c, with a root mean square of 2.03.", "The resistivity times λ is 32.6 × 10⁻¹⁶ Ω m² in the ab plane and 84.2 along c, with a harmonic mean of 41.0.", "The mean plasma frequency is 1.47 eV for the majority spin and 1.40 eV for the minority spin, which add in squares. In these sums the two spins have 0.06 and 0.24 states per eV and atom, with root-mean-square velocities of 3.85 and 1.88 × 10⁵ m/s. With one relaxation time, the current's spin polarisation is 5%, in favour of the majority spin.", "The remaining notes are on the crystal's structure and ground state.", "The magnetic order is undecided, since the lowest states are too close to rank with confidence. DFT often gives a metal weak moments that the real one lacks, so this one's may not be real."]}, "run_times": {"this_property": ["r²SCAN single point with band energies, 83 runs (20 atoms, 1,014 k-points, spin-polarised): from 68 s (bands at 252 k-points) to 3.5 min (bands at 255 k-points) on 16 vCPUs, summing to 3.1 h.", "BoltzTraP2, band interpolation and Boltzmann transport, 5 runs (20 atoms): from 7 s (30 bands, 45 irreducible k-points) to 28 s (32 bands, 1,512 irreducible k-points) on 4 vCPUs (AMD EPYC), summing to 64 s.", "BoltzTraP2, band interpolation and Boltzmann transport, 2 runs (20 atoms, 32 bands): 96 s (4,023 irreducible k-points) and 13 min (10,952 irreducible k-points) on 32 vCPUs.", "Together these used 58 vCPU-hours."]}}